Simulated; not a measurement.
{"formula": "SrO", "space_group": "Fm-3m", "property": "a first look at the phonon spectrum and its stability", "method": {"name": "harmonic phonons in a learned potential, starting from the crystal as relaxed in r²SCAN", "program": "the learned potential PET-OMAD", "settings": {"potential": "PET-OMAD"}, "run_in": "PET-OMAD", "by_quantity": ["standard entropy: PET-OMAD, harmonic, on a structure that the potential relaxed and DFT didn't, at 298 K", "heat capacity: PET-OMAD, harmonic, at constant volume, on a structure that the potential relaxed and DFT didn't, at 298 K", "highest phonon at Γ without LO–TO splitting: PET-OMAD, harmonic, on a structure that the potential relaxed and DFT didn't"], "in_general": "The potential, and not DFT, relaxes the crystal. Force constants come from moving each atom in a supercell. A potential has no electric fields or spins, so the LO–TO splitting is missing. In PET-MAD, 14 of 217 non-magnetic crystals known at room temperature have imaginary modes, and nine in ten of the stable ones' entropies lie within 8% of measured ones (CRC Handbook; Robie and Hemingway, 1995). The potential gives the forces, and no DFT is run. Our own scripts relax the crystal, and find the force constants and frequencies at the calculated wavevectors. phonopy interpolates, and the scripts sum over its modes."}, "notes": ["Dispersion: every mode's frequency in cm⁻¹ along three lines from Γ, in the reciprocal axes of the conventional cell, up to the wave that doubles the primitive cell. A point with * is interpolated."], "values": {"has_no_imaginary_phonon_by_a_learned_potential": true, "lowest_optical_phonon_at_Γ_(negative_if_imaginary)_by_a_learned_potential_in_cm⁻¹": 196, "highest_phonon_at_Γ_without_the_LO_shift_by_a_learned_potential_in_cm⁻¹": 196, "lowest_phonon_among_the_waves_that_double_the_cell_(negative_if_imaginary)_by_a_learned_potential_in_cm⁻¹": 101, "most_imaginary_phonon_(negative_or_0_if_there_is_none)_by_a_learned_potential_in_cm⁻¹": 0, "top_of_the_phonon_spectrum_by_a_learned_potential_in_cm⁻¹": 450, "mean_phonon_frequency_by_a_learned_potential_in_cm⁻¹": 211, "ratio_of_the_lowest_phonon_gap's_upper_edge_to_its_lower_(1_if_there_is_no_gap)_by_a_learned_potential": 1, "zero-point_energy_by_a_learned_potential_in_meV_per_atom": 39.3, "vibrational_entropy_at_298_K_by_a_learned_potential_in_J/(K·mol_of_atoms)": 28.4, "harmonic_heat_capacity_at_298_K_by_a_learned_potential_in_J/(K·mol_of_atoms)": 22.6}, "structure": {"cell": {"a": 5.16}, "sites": [["Sr", "4a", 0, 0, 0], ["O", "4b", 0.5, 0.5, 0.5]], "relaxed_in": "r²SCAN", "starting_structure": "a measured one from the Crystallography Open Database"}, "notes_on_the_results": {"notes": ["Harmonic phonons in the learned potential PET-OMAD, which learned PBEsol, from moving each atom in a supercell at least 17 Å across. The potential itself relaxed the crystal, to 16.82 Å³ per atom, and every value here is for that structure, which DFT didn't relax. The potential has no electric fields, so a polar insulator's LO–TO splitting is missing, and the top of its spectrum may be too low.", "Stability: no mode is imaginary at the wavevectors that were calculated, and the interpolation finds none between them, though it can miss a weak instability to a uniform strain.", "At Γ the optical modes are at 196 (×3) cm⁻¹. The whole spectrum's top is 450 cm⁻¹.", "On the zone's boundary, where a wave doubles the cell, the lowest mode at each point is 101 cm⁻¹ at L and 118 cm⁻¹ at X. The softest has 100% of its kinetic energy on Sr, and moves the atoms mostly across the wavevector. Sr moves furthest.", "The spectrum has no gap wider than 6 cm⁻¹.", "The mean frequency is 211 cm⁻¹. By element it is 139 for Sr and 284 for O. At 298 K the root-mean-square displacement along one axis is 0.079 Å for Sr and 0.090 Å for O.", "The zero-point energy is 39.3 meV per atom, and the vibrational free energy, with it, is −3 meV per atom at 298 K, −120 at 600 K and −335 at 1000 K. At 298 K the entropy is 28.4 and the heat capacity at constant volume 22.6 J/(K·mol of atoms), which is 91% of 3R. These leave out anharmonicity, thermal expansion and any part of the electrons or spins.", "Along (ζ, 0, 0), ζ = 0: 0 (×3), 196 (×3); ζ = 1/4*: 58 (×2), 85, 216 (×2), 364; ζ = 1/2: 87 (×2), 151, 218 (×2), 395; ζ = 3/4*: 110 (×2), 177, 221 (×2), 333; ζ = 1: 118 (×2), 178, 225 (×2), 293.", "Along (ζ, ζ, 0), ζ = 0: as above; ζ = 1/4: 67, 71, 119, 213, 227, 436; ζ = 1/2: 100, 132, 183, 246, 261, 392; ζ = 3/4: 117, 162, 169, 246, 278, 309; ζ = 1: 118 (×2), 178, 225 (×2), 293.", "Along (ζ, ζ, ζ), ζ = 0: as above; ζ = 1/8*: 49 (×2), 77, 213 (×2), 353; ζ = 1/4*: 80 (×2), 140, 238 (×2), 446; ζ = 3/8*: 96 (×2), 204, 257 (×2), 418; ζ = 1/2: 101 (×2), 225, 266 (×2), 411."]}, "run_times": {"this_calculation": ["The learned potential PET-OMAD, relaxation, and finite-displacement phonons in a supercell (256 atoms, 12 displacements): 19 s on 4 vCPUs (AMD EPYC).", "phonopy, phonon spectrum and thermal properties from given force constants (2 atoms): 2 s on 4 vCPUs (AMD EPYC).", "phonopy, phonon dispersion from given force constants (2 atoms): 2 s on 4 vCPUs (AMD EPYC).", "Together these used 92 vCPU-seconds."]}}